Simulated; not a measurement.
{"formula": "MgTaB4", "space_group": "Immm", "property": "electric field gradients and quadrupole couplings", "method": {"name": "r²SCAN", "program": "dft", "known_error": "In our tests on 74 crystals, 83 quadrupole couplings of various elements lay typically 10% from the measured ones, and within 25% four times in five, though small ones can be far off."}, "notes": ["The gradients are for atoms at rest. Vzz is the tensor's principal value of largest size. A coupling is the size of eQVzz/h, for the isotope's tabulated quadrupole moment Q (Stone, IAEA, INDC(NDS)-0833, 2021).", "Spin–orbit coupling is left out, which can move the gradients at and beside Ta. In our tests it moved some heavy elements' by next to nothing, and Bi's in Bi₂Se₃ by over half."], "caution": "Some of these results are doubtful; see the notes after them.", "values": {"sites": {"Mg": {"Vzz_1e21_V_per_m2": 0.75, "asymmetry": 0.05, "isotope": "25Mg", "quadrupole_coupling_size_MHz": 3.62, "highest_NQR_line_MHz": 1.09}, "Ta": {"Vzz_1e21_V_per_m2": -7.49, "asymmetry": 0.02, "isotope": "181Ta", "quadrupole_coupling_size_MHz": 574, "highest_NQR_line_MHz": 123}, "B": {"Vzz_1e21_V_per_m2": 0.77, "asymmetry": 0.31, "Vzz_axis": "along c", "isotope": "11B", "quadrupole_coupling_size_MHz": 0.753, "highest_NQR_line_MHz": 0.383}}}, "structure": {"cell": {"a": 3.052, "b": 5.306, "c": 6.788}, "sites": [["Mg", "2a", 0, 0, 0], ["Ta", "2c", 0.5, 0.5, 0], ["B", "8l", 0, 0.3346, 0.2511]], "relaxed_in": "r²SCAN", "starting_structure": "a calculated one from the Open Quantum Materials Database"}, "ground_state": {"method": "r²SCAN", "program": "dft", "energy_above_hull_meV_per_atom": 37, "magnetic_order": "none"}, "notes_on_the_results": {"notes": ["By Löwdin's projections, B's p orbital along the axis of Vzz holds 0.96 electrons, and the two across it 0.92 each on average. These counts move charge from anions to cations, so they compare only between sites with like neighbours, and to about 0.03 electron. In our tests an imbalance of under 0.2 electron followed the gradient poorly.", "At Mg and Ta, a coarser mesh of k-points may change the gradient by up to a quarter, or by 0.04 × 10²¹ V/m² where it is small."]}, "run_times": {"this_property": ["r²SCAN single point with electric field gradients (6 atoms, 6,912 k-points): 9 s on 16 vCPUs (AMD EPYC).", "r²SCAN single point with electric field gradients (6 atoms, 3,600 k-points): 15 s on 4 vCPUs (AMD EPYC).", "r²SCAN single point (6 atoms, 1,728 k-points): 12 s on 4 vCPUs (AMD EPYC).", "Together these used 4.2 vCPU-minutes."]}}